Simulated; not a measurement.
{"material": "amorphous SiO₂/largely crystalline HfO₂ with an oxide layer of 75% Li and 25% Sc", "family": "dipole layers between amorphous silica and largely crystalline hafnia", "design": {"dopant": "Li", "codopant": "Sc", "share": 25}, "added_cations_1e14_per_cm2": {"Li": 5.44, "Sc": 1.81}, "method": "Learned potentials made this structure. NEP89 quenched the two films, and PET-MAD relaxed them, and then, with every mass set to 25 u, melted the middle of the stack at 5000 K, held it at 3200 K for 4.5 ps, cooled it to 1400 K in 9 ps and then to 100 K, and relaxed it. r²SCAN at 500 eV (PAW, Γ point, dipole correction) then relaxed it for up to 12 steps, towards 0.12 eV/Å. Atoms tagged 0 stayed where the potentials put them, and those tagged 2 moved as one body. The undoped stacks' and crystalline oxides' values were calculated beforehand in the DFT code, with the same PAW files. A threshold shift is the vacuum step of a blank, which is the same stack with a layer of HfO₂, less this stack's.", "check_against_measurements": "This method missed its check: for six elements, differences between mean shifts were 0.32 V off, where 0.25 was allowed and predicting no change gives 0.44. That supports a large change's direction, and not its size. The other quantities are unchecked. No measured shift was compared for Li. Measured with Sc alone, in other stacks: −0.05 V for a whole film of its oxide, with fixed charge taken out (Adachi et al., ECS Transactions 11(4), 157, 2007).", "limits": "There is no silicon channel, gate metal or fixed charge, and the layer was put at the interface by hand. The potentials have no explicit long-range electrostatics. PET-MAD's energies favour large dipoles more than r²SCAN's do, so it probably exaggerates differences between layers. The slab's free faces can set its gap. The melt's height is fixed by an assumed volume for each oxide, which the added thickness mostly repeats.", "note": "This is one small glass. Its step scatters from glass to glass by 0.6 to 1.2 V, depending on the layer, so only the mean of many is a prediction. A state's shares are as the DFT code divides it among the atoms, and another division would give other shares.", "zero_of_the_shifts": "The blank only adds HfO₂ to HfO₂, which should shift nothing, yet its vacuum step lies 0.26 ± 0.05 V from that of the stack with no layer, for an unknown cause. So the zero of these shifts is unsure by about that much, and those from the blank were mostly more negative than the measured ones.", "threshold_shift_of_all_cells_V": {"mean": -0.676, "standard_error": 0.066, "cells": 127, "mean_from_the_stack_with_no_layer": -0.414}, "r2SCAN": {"vacuum_step_hafnia_less_silica_eV": -1.41, "slab_gap_eV": 2.81, "highest_filled_state_shares": {"O": 0.94, "Si": 0.04, "Hf": 0.0, "Li": 0.02, "Sc": 0.0}, "lowest_empty_state_shares": {"O": 0.4, "Si": 0.0, "Hf": 0.6, "Li": 0.0, "Sc": 0.0}, "threshold_shift_V": 0.12, "largest_force_left_eV_per_angstrom": 0.072, "dopants": {"Li": {"effective_coordination_number": 3.1, "oxygen_bond_angstrom": 1.948, "share_of_its_oxygens_on_Si": 0.74, "share_of_its_oxygens_on_Hf": 0.47}, "Sc": {"effective_coordination_number": 4.59, "oxygen_bond_angstrom": 2.045, "share_of_its_oxygens_on_Si": 0.4, "share_of_its_oxygens_on_Hf": 0.8}}, "Si_O_Si_bridges": 41, "oxygens_on_one_Si": 16, "O_O_bonds": 0}, "structure_from_the_learned_potentials": {"cell_angstrom": [10.5, 10.5, 28.0], "elements": "O O O Si O Si Si Si Si O O O Si O O Si O O Si O Si O O Si O Si O Si O Si O O O O O Si O O Si O Si O O O O O O Si O O O O O O O Si O Si Si Si Si O Si O O O O O Si O O O O Hf O Hf Hf O O O O O O O O O Hf Hf O O O Hf O Hf O O O O Hf O Hf O O O Hf O Hf Hf O O O O Hf Hf Hf O Hf Hf O Hf O O O Hf Hf Hf O O O Hf O Hf O O O O O O O O Hf O O O O O Li Li Li O O Sc Li O Sc O Li Li", "tags": "10100111100101111100001100001000111111010101001000010001111010110101010022122122122221112121112222212211211121221221111211112212122111212111122211111111111111", "positions_angstrom": [[2.338, 7.398, 10.577], [8.64, 5.703, 7.69], [2.34, 9.828, 9.416], [5.654, 4.928, 6.88], [6.681, 10.021, 8.989], [5.976, 0.966, 9.264], [1.588, 4.259, 12.59], [2.532, 8.4, 17.626], [1.133, 6.279, 10.286], [6.353, 4.644, 8.326], [8.553, 8.902, 7.571], [1.478, 4.818, 10.902], [1.719, 0.686, 8.671], [8.946, 1.666, 11.26], [8.638, 6.441, 12.845], [9.25, 0.092, 11.503], [4.625, 0.68, 10.128], [0.368, 0.176, 11.816], [2.967, 1.622, 6.101], [2.766, 3.223, 5.79], [8.082, 9.222, 9.069], [2.188, 3.916, 8.159], [7.432, 7.88, 9.796], [1.081, 1.591, 11.396], [8.873, 7.211, 5.542], [7.969, 4.474, 8.536], [9.904, 9.843, 5.53], [2.728, 4.519, 6.744], [7.761, 8.259, 14.759], [0.227, 0.651, 6.071], [0.451, 7.987, 6.912], [4.494, 1.259, 5.608], [0.626, 5.413, 13.214], [9.168, 9.87, 10.056], [8.312, 4.159, 10.113], [3.129, 8.335, 9.469], [1.072, 1.715, 9.776], [5.836, 6.102, 11.01], [8.563, 2.838, 6.148], [2.651, 1.61, 11.698], [8.208, 5.837, 6.119], [6.72, 2.064, 10.19], [2.876, 1.287, 7.696], [7.457, 3.45, 12.485], [8.455, 3.114, 7.762], [5.592, 3.574, 6.014], [1.582, 9.759, 17.02], [9.53, 8.482, 6.358], [0.432, 0.506, 7.687], [6.58, 5.996, 6.072], [1.726, 0.815, 5.409], [0.377, 7.98, 13.49], [4.114, 5.325, 7.005], [0.811, 6.047, 8.698], [7.326, 1.817, 5.733], [7.204, 9.061, 13.422], [6.383, 8.38, 12.173], [3.986, 0.705, 11.588], [6.064, 7.639, 10.709], [1.43, 6.865, 7.446], [7.836, 2.842, 11.062], [1.761, 5.754, 6.295], [10.188, 6.696, 12.742], [10.434, 6.948, 11.115], [8.563, 4.352, 5.463], [3.546, 9.793, 12.26], [5.712, 1.647, 7.847], [4.692, 8.292, 9.925], [5.797, 2.002, 6.276], [6.094, 9.994, 14.13], [2.737, 7.598, 8.076], [9.898, 2.016, 5.767], [8.234, 3.058, 20.777], [9.707, 10.057, 22.162], [0.566, 2.87, 12.243], [9.709, 3.057, 22.162], [1.87, 8.306, 21.059], [6.64, 10.2, 16.815], [0.503, 4.805, 22.53], [2.983, 6.556, 20.774], [8.234, 4.874, 15.222], [5.704, 6.558, 20.58], [8.562, 1.308, 22.59], [3.311, 4.807, 22.588], [8.232, 6.56, 20.778], [3.787, 7.318, 17.776], [5.746, 3.114, 18.439], [0.498, 6.433, 18.325], [0.502, 8.307, 22.532], [6.631, 6.551, 16.861], [5.703, 10.057, 20.581], [5.566, 10.209, 18.496], [9.6, 1.735, 18.369], [7.754, 8.406, 16.854], [0.456, 3.056, 20.574], [5.751, 1.306, 22.537], [2.985, 3.057, 20.774], [8.562, 8.309, 22.591], [4.457, 3.056, 22.164], [3.594, 1.27, 15.237], [7.12, 1.308, 21.066], [3.31, 1.308, 22.587], [5.443, 3.664, 14.695], [1.869, 3.392, 14.179], [7.122, 4.808, 21.064], [4.539, 1.556, 17.98], [5.336, 6.381, 18.417], [8.24, 1.139, 17.13], [0.454, 10.056, 20.575], [7.007, 4.835, 18.943], [0.454, 6.557, 20.575], [8.563, 4.81, 22.59], [2.752, 0.935, 17.193], [7.118, 8.308, 21.067], [1.872, 4.805, 21.059], [1.866, 1.458, 18.929], [3.914, 2.924, 13.881], [0.435, 2.072, 14.828], [7.169, 3.076, 16.946], [4.454, 10.056, 22.165], [1.431, 7.317, 16.746], [4.547, 4.594, 18.11], [1.619, 4.828, 18.944], [8.105, 5.093, 17.169], [1.871, 1.307, 21.058], [9.708, 6.557, 22.162], [6.612, 8.39, 18.754], [5.752, 4.806, 22.534], [9.966, 4.593, 17.711], [4.455, 6.556, 22.164], [5.706, 3.056, 20.58], [4.166, 10.128, 14.175], [8.932, 1.931, 15.274], [4.824, 1.45, 12.778], [3.31, 8.307, 22.586], [3.064, 8.768, 14.949], [0.502, 1.308, 22.53], [6.937, 1.254, 18.923], [1.627, 8.143, 19.0], [9.16, 9.81, 17.131], [0.585, 3.042, 18.47], [2.982, 10.057, 20.775], [8.231, 10.058, 20.778], [5.75, 8.307, 22.539], [8.414, 9.935, 12.698], [3.717, 9.681, 17.894], [7.76, 6.419, 14.369], [1.581, 8.833, 12.108], [7.515, 5.464, 11.723], [0.941, 0.292, 14.536], [3.271, 4.292, 12.496], [1.103, 8.832, 15.161], [1.062, 3.685, 9.364], [9.115, 6.981, 17.604], [7.376, 3.299, 14.557], [1.258, 2.331, 16.615], [4.272, 5.176, 11.138], [0.096, 10.229, 18.557]]}, "structure_after_r2SCAN": {"cell_angstrom": [10.5, 10.5, 28.0], "elements": "O O O Si O Si Si Si Si O O O Si O O Si O O Si O Si O O Si O Si O Si O Si O O O O O Si O O Si O Si O O O O O O Si O O O O O O O Si O Si Si Si Si O Si O O O O O Si O O O O Hf O Hf Hf O O O O O O O O O Hf Hf O O O Hf O Hf O O O O Hf O Hf O O O Hf O Hf Hf O O O O Hf Hf Hf O Hf Hf O Hf O O O Hf Hf Hf O O O Hf O Hf O O O O O O O O Hf O O O O O Li Li Li O O Sc Li O Sc O Li Li", "tags": "10100111100101111100001100001000111111010101001000010001111010110101010022122122122221112121112222212211211121221221111211112212122111212111122211111111111111", "positions_angstrom": [[2.375, 7.371, 10.566], [8.64, 5.703, 7.69], [2.327, 9.825, 9.427], [5.654, 4.928, 6.88], [6.681, 10.021, 8.989], [5.993, 0.975, 9.256], [1.576, 4.393, 12.565], [2.552, 8.643, 17.426], [1.113, 6.311, 10.272], [6.353, 4.644, 8.326], [8.553, 8.902, 7.571], [1.353, 4.832, 10.883], [1.719, 0.686, 8.671], [9.035, 1.735, 11.191], [8.62, 6.624, 12.774], [9.313, 0.153, 11.42], [4.618, 0.738, 10.088], [0.426, 0.219, 11.745], [2.967, 1.622, 6.101], [2.766, 3.223, 5.79], [8.082, 9.222, 9.069], [2.188, 3.916, 8.159], [7.448, 7.888, 9.797], [1.088, 1.673, 11.372], [8.873, 7.211, 5.542], [7.969, 4.474, 8.536], [9.904, 9.843, 5.53], [2.728, 4.519, 6.744], [7.763, 8.431, 14.671], [0.227, 0.651, 6.071], [0.451, 7.987, 6.912], [4.494, 1.259, 5.608], [0.59, 5.549, 13.163], [9.196, 9.907, 9.996], [8.338, 4.186, 10.099], [3.136, 8.339, 9.458], [1.075, 1.755, 9.749], [5.862, 6.168, 11.045], [8.563, 2.838, 6.148], [2.66, 1.759, 11.653], [8.208, 5.837, 6.119], [6.77, 2.047, 10.184], [2.876, 1.287, 7.696], [7.491, 3.499, 12.438], [8.455, 3.114, 7.762], [5.592, 3.574, 6.014], [1.559, 9.998, 16.877], [9.53, 8.482, 6.358], [0.432, 0.506, 7.687], [6.58, 5.996, 6.072], [1.726, 0.815, 5.409], [0.399, 8.132, 13.39], [4.114, 5.325, 7.005], [0.811, 6.047, 8.698], [7.326, 1.817, 5.733], [7.221, 9.213, 13.331], [6.365, 8.516, 12.121], [3.99, 0.845, 11.545], [6.073, 7.695, 10.704], [1.43, 6.865, 7.446], [7.872, 2.866, 11.033], [1.761, 5.754, 6.295], [10.176, 6.846, 12.681], [10.432, 7.062, 11.049], [8.563, 4.352, 5.463], [3.545, 9.946, 12.242], [5.712, 1.647, 7.847], [4.698, 8.321, 9.906], [5.797, 2.002, 6.276], [6.151, 10.21, 14.004], [2.737, 7.598, 8.076], [9.898, 2.016, 5.767], [8.236, 3.312, 20.595], [9.71, 10.311, 21.98], [0.561, 2.91, 12.3], [9.712, 3.311, 21.98], [1.873, 8.561, 20.876], [6.642, 10.428, 16.662], [0.506, 5.059, 22.347], [2.986, 6.811, 20.592], [8.229, 5.074, 15.083], [5.707, 6.813, 20.398], [8.565, 1.563, 22.408], [3.314, 5.061, 22.406], [8.234, 6.814, 20.596], [3.812, 7.568, 17.579], [5.732, 3.354, 18.262], [0.519, 6.67, 18.157], [0.505, 8.562, 22.35], [6.636, 6.783, 16.694], [5.706, 10.312, 20.399], [5.555, 10.462, 18.324], [9.593, 2.001, 18.224], [7.766, 8.634, 16.743], [0.459, 3.311, 20.392], [5.754, 1.561, 22.355], [2.988, 3.312, 20.591], [8.565, 8.564, 22.408], [4.46, 3.31, 21.982], [3.611, 1.483, 15.111], [7.123, 1.563, 20.884], [3.312, 1.562, 22.405], [5.432, 3.892, 14.59], [1.903, 3.606, 14.121], [7.124, 5.062, 20.882], [4.526, 1.797, 17.82], [5.34, 6.626, 18.239], [8.249, 1.363, 16.997], [0.457, 10.31, 20.393], [7.013, 5.067, 18.767], [0.457, 6.812, 20.393], [8.566, 5.064, 22.407], [2.726, 1.169, 17.032], [7.121, 8.563, 20.885], [1.875, 5.06, 20.876], [1.87, 1.713, 18.762], [3.933, 3.122, 13.769], [0.411, 2.267, 14.638], [7.162, 3.297, 16.776], [4.457, 10.311, 21.983], [1.442, 7.547, 16.57], [4.549, 4.844, 17.95], [1.63, 5.072, 18.768], [8.123, 5.334, 17.014], [1.874, 1.562, 20.876], [9.71, 6.812, 21.979], [6.614, 8.632, 18.601], [5.754, 5.061, 22.352], [9.986, 4.843, 17.525], [4.457, 6.81, 21.982], [5.709, 3.311, 20.398], [4.22, 10.324, 14.122], [8.936, 2.118, 15.153], [4.85, 1.629, 12.684], [3.312, 8.561, 22.404], [3.12, 8.995, 14.953], [0.505, 1.562, 22.347], [6.933, 1.503, 18.752], [1.663, 8.371, 18.817], [9.168, 10.041, 17.012], [0.59, 3.29, 18.277], [2.985, 10.312, 20.592], [8.234, 10.312, 20.596], [5.753, 8.561, 22.357], [8.452, 10.031, 12.607], [3.715, 9.93, 17.72], [7.652, 6.598, 14.26], [1.615, 8.954, 11.998], [7.561, 5.52, 11.683], [0.963, 0.499, 14.394], [3.25, 4.47, 12.386], [1.126, 9.043, 15.034], [0.969, 3.746, 9.288], [9.122, 7.212, 17.472], [7.364, 3.466, 14.502], [1.235, 2.545, 16.44], [4.251, 5.346, 11.071], [0.11, 10.462, 18.402]]}, "run_times": ["melt and quench of 2 cells with the learned potential PET-MAD, 64 runs (158 atoms): 2,094 to 6,253 s each on 4 vCPUs (AMD EPYC, Intel Xeon).", "r²SCAN relaxation, 127 runs (158 atoms): 86 to 1,004 s each on 16 vCPUs (AMD EPYC, Intel Xeon).", "HSE06 single point, 4 runs (158 atoms): 359 to 595 s each on 16 vCPUs (AMD EPYC, Intel Xeon)."]}